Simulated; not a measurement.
{"material": "amorphous Y₀.₈Si₀.₂O₁.₆ on 4H-SiC", "family": "amorphous insulators on GaN and silicon carbide", "design": {"channel": "4H-SiC", "host": "Y", "guest": "Si", "share": 0.2, "nitrogen": 0}, "what": "one periodic stack of amorphous Y₀.₈Si₀.₂O₁.₆ and 4H-SiC(0001), with two interfaces", "formula": "Y28C120H24O68Si127", "method": "Quenched from the melt with the learned potential PET-MAD, and partly relaxed in r²SCAN with the channel's inner planes held. The barriers use this stack's line-up, HSE06 edges for the channel, and dielectric-dependent PBE0 edges for the vibrating glass. The channel is two mirrored halves, whose backs are capped with hydrogen and face each other across a gap.", "check_against_measurements": {"summary": "Barriers for holes were compared with 18 photoemission values from three groups, mostly of simple oxides on GaN. A change of insulator within one group's values was 0.63 eV off, against 1.03 eV for predicting no change, but among the metal oxides alone it was hardly better than predicting no change. Barriers for electrons failed the same check (1.6 eV off, no better than no change), and oxynitrides, the interface's own dipole and the other properties are unchecked.", "properties": {"barrier for holes": {"bar": "missed, with an error in a change of 0.63 eV, where 0.5 was allowed and predicting no change gives 1.03", "least_change_taken_as_resolved": "0.65 eV"}}, "failed": {"barrier for electrons": "an error in a change of 1.63 eV, against a bar of 0.50 and 1.60 for predicting no change"}}, "known_limit": "Against 12 measured cases on GaN and SiC, ten of this method's conduction edges were within about 0.8 eV, as often high as low. MgO's was about 3 eV too low, and that of an oxide of Al and Ti 1.5 eV too high. So a change in the barrier for electrons between insulators was no better than predicting none.", "caveats": ["By our own rule, a cell is partly crystallised if its cations' strongest Bragg peak is over half a perfect crystal's. Glassy ones have 0.15 to 0.4 of it, and some lie between.", "The hybrid's gaps of these glasses can miss those of real films by about 2 eV either way. Silica's is 9.9 eV against a measured 8.9 (Afanas'ev and Stesmans, 2000), and MgO's barriers on GaN are 2.3 eV for holes and 0.1 for electrons, against a measured 1.2 and 2.8 (Supardan and colleagues, 2019)."], "quench_ps": 13.8, "partly_crystallised": false, "strongest_bragg_peak_of_the_cations": 0.311, "barriers_ev": {"electrons": 0.933, "holes": 2.202}, "r2scan_gap_at_one_k_point_ev": 2.4, "largest_force_left_ev_angstrom": 0.079, "structure_from_learned_potential": {"lattice_angstrom": [[9.228, 5.328, 0.0], [-9.228, 5.328, 0.0], [0.0, 0.0, 45.436]], "sites_fractional": [["Si", 0.9961, 0.4986, 0.6038], ["Si", 0.1628, 0.8277, 0.6052], ["Si", 0.9983, 0.9986, 0.6028], ["Si", 0.1663, 0.3326, 0.6019], ["Si", 0.3328, 0.6706, 0.6043], ["Si", 0.3314, 0.1662, 0.6025], ["Si", 0.4951, 0.4983, 0.5998], ["Si", 0.6637, 0.8326, 0.6051], ["Si", 0.4992, 0.003, 0.6035], ["Si", 0.6655, 0.3362, 0.6028], ["Si", 0.83, 0.6643, 0.6027], ["Si", 0.8333, 0.1635, 0.6035], ["C", 0.1642, 0.6646, 0.5899], ["C", 0.3288, 0.998, 0.5905], ["C", 0.165, 0.1661, 0.5889], ["C", 0.3297, 0.5013, 0.589], ["C", 0.4993, 0.8348, 0.5898], ["C", 0.4975, 0.3317, 0.5883], ["C", 0.6636, 0.666, 0.5896], ["C", 0.831, 0.9972, 0.5897], ["C", 0.6681, 0.1689, 0.5899], ["C", 0.8323, 0.5001, 0.5888], ["C", 0.9986, 0.8317, 0.5899], ["C", 0.9994, 0.3324, 0.5901], ["Si", 0.1662, 0.6666, 0.5482], ["Si", 0.3321, 0.9991, 0.5483], ["Si", 0.1662, 0.1664, 0.5474], ["Si", 0.3322, 0.5005, 0.5473], ["Si", 0.5, 0.8337, 0.5482], ["Si", 0.4998, 0.3327, 0.5471], ["Si", 0.6664, 0.6671, 0.5477], ["Si", 0.8323, 0.9992, 0.548], ["Si", 0.6671, 0.1669, 0.5481], ["Si", 0.8335, 0.5002, 0.5476], ["Si", 0.0001, 0.8329, 0.5481], ["Si", 0.9999, 0.3332, 0.5479], ["C", 0.1667, 0.5, 0.534], ["C", 0.3333, 0.8333, 0.534], ["C", 0.1667, 1.0, 0.534], ["C", 0.3333, 0.3333, 0.534], ["C", 0.5, 0.6667, 0.534], ["C", 0.5, 0.1667, 0.534], ["C", 0.6667, 0.5, 0.534], ["C", 0.8333, 0.8333, 0.534], ["C", 0.6667, 1.0, 0.534], ["C", 0.8333, 0.3333, 0.534], ["C", 0.0, 0.6667, 0.534], ["C", 0.0, 0.1667, 0.534], ["Si", 0.1667, 0.5, 0.4923], ["Si", 0.3333, 0.8333, 0.4923], ["Si", 0.1667, 1.0, 0.4923], ["Si", 0.3333, 0.3333, 0.4923], ["Si", 0.5, 0.6667, 0.4923], ["Si", 0.5, 0.1667, 0.4923], ["Si", 0.6667, 0.5, 0.4923], ["Si", 0.8333, 0.8333, 0.4923], ["Si", 0.6667, 1.0, 0.4923], ["Si", 0.8333, 0.3333, 0.4923], ["Si", 0.0, 0.6667, 0.4923], ["Si", 0.0, 0.1667, 0.4923], ["C", 0.1667, 0.6667, 0.4784], ["C", 0.3333, 0.0, 0.4784], ["C", 0.1667, 0.1667, 0.4784], ["C", 0.3333, 0.5, 0.4784], ["C", 0.5, 0.8333, 0.4784], ["C", 0.5, 0.3333, 0.4784], ["C", 0.6667, 0.6667, 0.4784], ["C", 0.8333, 0.0, 0.4784], ["C", 0.6667, 0.1667, 0.4784], ["C", 0.8333, 0.5, 0.4784], ["C", 0.0, 0.8333, 0.4784], ["C", 0.0, 0.3333, 0.4784], ["Si", 0.1667, 0.6667, 0.4369], ["Si", 0.3333, 0.0, 0.4369], ["Si", 0.1667, 0.1667, 0.4369], ["Si", 0.3333, 0.5, 0.4369], ["Si", 0.5, 0.8333, 0.4369], ["Si", 0.5, 0.3333, 0.4369], ["Si", 0.6667, 0.6667, 0.4369], ["Si", 0.8333, 0.0, 0.4369], ["Si", 0.6667, 0.1667, 0.4369], ["Si", 0.8333, 0.5, 0.4369], ["Si", 0.0, 0.8333, 0.4369], ["Si", 0.0, 0.3333, 0.4369], ["C", 1.0, 0.5, 0.4232], ["C", 0.1667, 0.8333, 0.4232], ["C", 0.0, 0.0, 0.4232], ["C", 0.1667, 0.3333, 0.4232], ["C", 0.3333, 0.6667, 0.4232], ["C", 0.3333, 0.1667, 0.4232], ["C", 0.5, 0.5, 0.4232], ["C", 0.6667, 0.8333, 0.4232], ["C", 0.5, 1.0, 0.4232], ["C", 0.6667, 0.3333, 0.4232], ["C", 0.8333, 0.6667, 0.4232], ["C", 0.8333, 0.1667, 0.4232], ["Si", 1.0, 0.5, 0.3815], ["Si", 0.1667, 0.8333, 0.3815], ["Si", 0.0, 0.0, 0.3815], ["Si", 0.1667, 0.3333, 0.3815], ["Si", 0.3333, 0.6667, 0.3815], ["Si", 0.3333, 0.1667, 0.3815], ["Si", 0.5, 0.5, 0.3815], ["Si", 0.6667, 0.8333, 0.3815], ["Si", 0.5, 1.0, 0.3815], ["Si", 0.6667, 0.3333, 0.3815], ["Si", 0.8333, 0.6667, 0.3815], ["Si", 0.8333, 0.1667, 0.3815], ["C", 0.1667, 0.6667, 0.3676], ["C", 0.3333, 0.0, 0.3676], ["C", 0.1667, 0.1667, 0.3676], ["C", 0.3333, 0.5, 0.3676], ["C", 0.5, 0.8333, 0.3676], ["C", 0.5, 0.3333, 0.3676], ["C", 0.6667, 0.6667, 0.3676], ["C", 0.8333, 0.0, 0.3676], ["C", 0.6667, 0.1667, 0.3676], ["C", 0.8333, 0.5, 0.3676], ["C", 0.0, 0.8333, 0.3676], ["C", 0.0, 0.3333, 0.3676], ["H", 0.1667, 0.6667, 0.3441], ["H", 0.3333, 0.0, 0.3441], ["H", 0.1667, 0.1667, 0.3441], ["H", 0.3333, 0.5, 0.3441], ["H", 0.5, 0.8333, 0.3441], ["H", 0.5, 0.3333, 0.3441], ["H", 0.6667, 0.6667, 0.3441], ["H", 0.8333, 0.0, 0.3441], ["H", 0.6667, 0.1667, 0.3441], ["H", 0.8333, 0.5, 0.3441], ["H", 0.0, 0.8333, 0.3441], ["H", 0.0, 0.3333, 0.3441], ["Si", 0.0027, 0.5104, 0.0011], ["Si", 0.1711, 0.8396, 0.0011], ["Si", 0.0075, 0.0104, 0.9957], ["Si", 0.1611, 0.3374, 0.999], ["Si", 0.3374, 0.6689, 0.0009], ["Si", 0.3326, 0.1738, 0.9988], ["Si", 0.5028, 0.5036, 0.0005], ["Si", 0.6713, 0.8354, 0.0008], ["Si", 0.5021, 0.0042, 0.9975], ["Si", 0.6723, 0.337, 0.9987], ["Si", 0.8349, 0.6715, 0.0022], ["Si", 0.8289, 0.162, 0.999], ["C", 0.1711, 0.6713, 0.0144], ["C", 0.3367, 0.0065, 0.0128], ["C", 0.1675, 0.1732, 0.0133], ["C", 0.3338, 0.5008, 0.0135], ["C", 0.5038, 0.8379, 0.0129], ["C", 0.5036, 0.3369, 0.0129], ["C", 0.6673, 0.6692, 0.0153], ["C", 0.8372, 0.0013, 0.013], ["C", 0.6664, 0.1678, 0.0133], ["C", 0.8352, 0.5045, 0.0142], ["C", 0.0033, 0.8399, 0.013], ["C", 0.9947, 0.3368, 0.0129], ["Si", 0.1673, 0.6672, 0.0559], ["Si", 0.3344, 0.0017, 0.0549], ["Si", 0.1665, 0.1675, 0.0547], ["Si", 0.3333, 0.4995, 0.0553], ["Si", 0.5011, 0.8348, 0.0551], ["Si", 0.5005, 0.3336, 0.0549], ["Si", 0.6666, 0.6671, 0.0562], ["Si", 0.8346, 0.0003, 0.0549], ["Si", 0.6663, 0.1666, 0.0548], ["Si", 0.8334, 0.5001, 0.0557], ["Si", 0.0008, 0.8356, 0.055], ["Si", 0.9985, 0.3335, 0.055], ["C", 0.1667, 0.5, 0.0692], ["C", 0.3333, 0.8333, 0.0692], ["C", 0.1667, 1.0, 0.0692], ["C", 0.3333, 0.3333, 0.0692], ["C", 0.5, 0.6667, 0.0692], ["C", 0.5, 0.1667, 0.0692], ["C", 0.6667, 0.5, 0.0692], ["C", 0.8333, 0.8333, 0.0692], ["C", 0.6667, 1.0, 0.0692], ["C", 0.8333, 0.3333, 0.0692], ["C", 0.0, 0.6667, 0.0692], ["C", 0.0, 0.1667, 0.0692], ["Si", 0.1667, 0.5, 0.1108], ["Si", 0.3333, 0.8333, 0.1108], ["Si", 0.1667, 1.0, 0.1108], ["Si", 0.3333, 0.3333, 0.1108], ["Si", 0.5, 0.6667, 0.1108], ["Si", 0.5, 0.1667, 0.1108], ["Si", 0.6667, 0.5, 0.1108], ["Si", 0.8333, 0.8333, 0.1108], ["Si", 0.6667, 1.0, 0.1108], ["Si", 0.8333, 0.3333, 0.1108], ["Si", 0.0, 0.6667, 0.1108], ["Si", 0.0, 0.1667, 0.1108], ["C", 0.1667, 0.6667, 0.1247], ["C", 0.3333, 0.0, 0.1247], ["C", 0.1667, 0.1667, 0.1247], ["C", 0.3333, 0.5, 0.1247], ["C", 0.5, 0.8333, 0.1247], ["C", 0.5, 0.3333, 0.1247], ["C", 0.6667, 0.6667, 0.1247], ["C", 0.8333, 0.0, 0.1247], ["C", 0.6667, 0.1667, 0.1247], ["C", 0.8333, 0.5, 0.1247], ["C", 0.0, 0.8333, 0.1247], ["C", 0.0, 0.3333, 0.1247], ["Si", 0.1667, 0.6667, 0.1663], ["Si", 0.3333, 0.0, 0.1663], ["Si", 0.1667, 0.1667, 0.1663], ["Si", 0.3333, 0.5, 0.1663], ["Si", 0.5, 0.8333, 0.1663], ["Si", 0.5, 0.3333, 0.1663], ["Si", 0.6667, 0.6667, 0.1663], ["Si", 0.8333, 0.0, 0.1663], ["Si", 0.6667, 0.1667, 0.1663], ["Si", 0.8333, 0.5, 0.1663], ["Si", 0.0, 0.8333, 0.1663], ["Si", 0.0, 0.3333, 0.1663], ["C", 1.0, 0.5, 0.18], ["C", 0.1667, 0.8333, 0.18], ["C", 0.0, 0.0, 0.18], ["C", 0.1667, 0.3333, 0.18], ["C", 0.3333, 0.6667, 0.18], ["C", 0.3333, 0.1667, 0.18], ["C", 0.5, 0.5, 0.18], ["C", 0.6667, 0.8333, 0.18], ["C", 0.5, 1.0, 0.18], ["C", 0.6667, 0.3333, 0.18], ["C", 0.8333, 0.6667, 0.18], ["C", 0.8333, 0.1667, 0.18], ["Si", 1.0, 0.5, 0.2217], ["Si", 0.1667, 0.8333, 0.2217], ["Si", 0.0, 0.0, 0.2217], ["Si", 0.1667, 0.3333, 0.2217], ["Si", 0.3333, 0.6667, 0.2217], ["Si", 0.3333, 0.1667, 0.2217], ["Si", 0.5, 0.5, 0.2217], ["Si", 0.6667, 0.8333, 0.2217], ["Si", 0.5, 1.0, 0.2217], ["Si", 0.6667, 0.3333, 0.2217], ["Si", 0.8333, 0.6667, 0.2217], ["Si", 0.8333, 0.1667, 0.2217], ["C", 0.1667, 0.6667, 0.2355], ["C", 0.3333, 0.0, 0.2355], ["C", 0.1667, 0.1667, 0.2355], ["C", 0.3333, 0.5, 0.2355], ["C", 0.5, 0.8333, 0.2355], ["C", 0.5, 0.3333, 0.2355], ["C", 0.6667, 0.6667, 0.2355], ["C", 0.8333, 0.0, 0.2355], ["C", 0.6667, 0.1667, 0.2355], ["C", 0.8333, 0.5, 0.2355], ["C", 0.0, 0.8333, 0.2355], ["C", 0.0, 0.3333, 0.2355], ["H", 0.1667, 0.6667, 0.2591], ["H", 0.3333, 0.0, 0.2591], ["H", 0.1667, 0.1667, 0.2591], ["H", 0.3333, 0.5, 0.2591], ["H", 0.5, 0.8333, 0.2591], ["H", 0.5, 0.3333, 0.2591], ["H", 0.6667, 0.6667, 0.2591], ["H", 0.8333, 0.0, 0.2591], ["H", 0.6667, 0.1667, 0.2591], ["H", 0.8333, 0.5, 0.2591], ["H", 0.0, 0.8333, 0.2591], ["H", 0.0, 0.3333, 0.2591], ["Y", 0.1561, 0.9238, 0.7387], ["O", 0.9197, 0.1106, 0.7413], ["Y", 0.8282, 0.5743, 0.735], ["O", 0.3342, 0.1857, 0.963], ["O", 0.4018, 0.049, 0.8927], ["O", 0.5922, 0.4013, 0.7555], ["Y", 0.8268, 0.6174, 0.8853], ["O", 0.4795, 0.7542, 0.9133], ["O", 0.1862, 0.326, 0.6402], ["O", 0.0266, 0.3661, 0.6905], ["Y", 0.1577, 0.6243, 0.6727], ["Y", 0.9369, 0.0763, 0.7879], ["O", 0.5624, 0.6046, 0.798], ["O", 0.0248, 0.0313, 0.9607], ["Si", 0.6783, 0.6659, 0.9514], ["Si", 0.3366, 0.3328, 0.6529], ["O", 0.1495, 0.8083, 0.6413], ["O", 0.9993, 0.7312, 0.9198], ["O", 0.5014, 0.0147, 0.6388], ["Y", 0.9827, 0.8217, 0.669], ["O", 0.3673, 0.2976, 0.8103], ["Y", 0.1689, 0.8805, 0.8872], ["O", 0.8159, 0.14, 0.9634], ["Y", 0.321, 0.4928, 0.8089], ["O", 0.0093, 0.5422, 0.9635], ["O", 0.6727, 0.0962, 0.6963], ["Si", 0.2277, 0.1309, 0.8078], ["O", 0.9543, 0.8313, 0.8673], ["O", 0.8485, 0.3846, 0.7403], ["O", 0.4316, 0.7482, 0.7984], ["Y", 0.1874, 0.2318, 0.9299], ["O", 0.8578, 0.4812, 0.8029], ["O", 0.2788, 0.4923, 0.9156], ["O", 0.2665, 0.017, 0.823], ["O", 0.9608, 0.3574, 0.8418], ["O", 0.9194, 0.8074, 0.7536], ["O", 0.0486, 0.7137, 0.704], ["Y", 0.6604, 0.9718, 0.9267], ["O", 0.0893, 0.128, 0.825], ["O", 0.6762, 0.8143, 0.9635], ["Y", 0.7981, 0.3036, 0.6687], ["O", 0.6879, 0.6615, 0.9164], ["O", 0.3344, 0.6774, 0.6402], ["O", 0.8197, 0.6601, 0.6387], ["O", 0.3324, 0.1903, 0.639], ["O", 0.6594, 0.8298, 0.6409], ["Y", 0.0057, 0.1593, 0.6716], ["O", 0.8179, 0.6682, 0.9661], ["O", 0.3572, 0.7416, 0.7007], ["O", 0.176, 0.108, 0.773], ["O", 0.3725, 0.361, 0.6872], ["Y", 0.4036, 0.2093, 0.8652], ["O", 0.9851, 0.488, 0.6397], ["Y", 0.3729, 0.3162, 0.7411], ["Y", 0.6358, 0.4353, 0.8127], ["O", 0.6266, 0.5201, 0.8569], ["O", 0.1407, 0.3464, 0.9641], ["O", 0.4355, 0.3343, 0.9054], ["Si", 0.5923, 0.7656, 0.7894], ["O", 0.753, 0.0127, 0.8803], ["Y", 0.9027, 0.3306, 0.9353], ["Si", 0.0847, 0.694, 0.9436], ["O", 0.7653, 0.6945, 0.6994], ["Y", 0.6174, 0.2164, 0.7303], ["Y", 0.4816, 0.5495, 0.8885], ["Y", 0.0192, 0.3425, 0.7401], ["O", 0.0047, 0.0041, 0.6388], ["O", 0.6912, 0.3926, 0.6979], ["O", 0.5049, 0.0053, 0.9614], ["O", 0.8474, 0.1643, 0.6397], ["Y", 0.6434, 0.52, 0.6692], ["O", 0.1735, 0.8298, 0.965], ["O", 0.2375, 0.8109, 0.7642], ["O", 0.1999, 0.6807, 0.9206], ["O", 0.3128, 0.5034, 0.8544], ["O", 0.5271, 0.5293, 0.9642], ["O", 0.3759, 0.1228, 0.7294], ["O", 0.7346, 0.9034, 0.8018], ["Y", 0.5026, 0.1903, 0.9337], ["O", 0.4701, 0.4778, 0.6366], ["O", 0.894, 0.4502, 0.8931], ["O", 0.2666, 0.461, 0.7529], ["Si", 0.9696, 0.4228, 0.8089], ["O", 0.1392, 0.5515, 0.8028], ["Y", 0.3511, 0.7025, 0.7468], ["Y", 0.9659, 0.0407, 0.8695], ["Y", 0.7568, 0.2218, 0.869], ["O", 0.0158, 0.9949, 0.6992], ["O", 0.6038, 0.2525, 0.8414], ["Y", 0.2513, 0.7939, 0.8138], ["O", 0.1722, 0.7176, 0.8572], ["O", 0.0127, 0.2597, 0.9015], ["O", 0.9521, 0.2878, 0.7881], ["O", 0.5897, 0.7836, 0.7528], ["O", 0.665, 0.3525, 0.6385], ["O", 0.3401, 0.6675, 0.9652], ["O", 0.6912, 0.1847, 0.9147], ["Si", 0.3321, 0.6491, 0.9304], ["Y", 0.1209, 0.4961, 0.8768], ["O", 0.1704, 0.0962, 0.8891], ["Y", 0.5313, 0.8885, 0.6693], ["Y", 0.8063, 0.8809, 0.7275], ["O", 0.6887, 0.3408, 0.9631]]}, "structure_after_r2scan": {"lattice_angstrom": [[9.228, 5.328, 0.0], [-9.228, 5.328, 0.0], [0.0, 0.0, 45.436]], "sites_fractional": [["Si", 0.9957, 0.4963, 0.6038], ["Si", 0.1633, 0.826, 0.6053], ["Si", 0.9983, 0.9963, 0.6027], ["Si", 0.1661, 0.3306, 0.6019], ["Si", 0.3329, 0.6687, 0.6043], ["Si", 0.3313, 0.1647, 0.6024], ["Si", 0.4951, 0.4966, 0.6002], ["Si", 0.6641, 0.8312, 0.6051], ["Si", 0.4997, 0.0018, 0.6038], ["Si", 0.6655, 0.3341, 0.6027], ["Si", 0.8297, 0.6622, 0.6026], ["Si", 0.8338, 0.1613, 0.6031], ["C", 0.1642, 0.6628, 0.59], ["C", 0.3294, 0.9968, 0.5907], ["C", 0.1649, 0.1643, 0.5889], ["C", 0.3301, 0.4997, 0.5892], ["C", 0.4994, 0.8336, 0.5899], ["C", 0.4978, 0.3307, 0.5884], ["C", 0.6632, 0.6643, 0.5898], ["C", 0.8313, 0.9953, 0.5895], ["C", 0.6682, 0.1672, 0.5899], ["C", 0.8323, 0.4984, 0.5888], ["C", 0.9987, 0.8298, 0.59], ["C", 0.9996, 0.3309, 0.59], ["Si", 0.1662, 0.6662, 0.5483], ["Si", 0.3321, 0.9989, 0.5483], ["Si", 0.1661, 0.166, 0.5474], ["Si", 0.3323, 0.5003, 0.5474], ["Si", 0.5, 0.8335, 0.5483], ["Si", 0.4998, 0.3326, 0.5472], ["Si", 0.6661, 0.6667, 0.5478], ["Si", 0.8323, 0.9988, 0.548], ["Si", 0.6672, 0.1667, 0.5481], ["Si", 0.8335, 0.4999, 0.5476], ["Si", 0.0001, 0.8325, 0.5481], ["Si", 0.0001, 0.333, 0.5479], ["C", 0.1667, 0.5, 0.534], ["C", 0.3333, 0.8333, 0.534], ["C", 0.1667, 1.0, 0.534], ["C", 0.3333, 0.3333, 0.534], ["C", 0.5, 0.6667, 0.534], ["C", 0.5, 0.1667, 0.534], ["C", 0.6667, 0.5, 0.534], ["C", 0.8333, 0.8333, 0.534], ["C", 0.6667, 1.0, 0.534], ["C", 0.8333, 0.3333, 0.534], ["C", 0.0, 0.6667, 0.534], ["C", 0.0, 0.1667, 0.534], ["Si", 0.1667, 0.5, 0.4923], ["Si", 0.3333, 0.8333, 0.4923], ["Si", 0.1667, 1.0, 0.4923], ["Si", 0.3333, 0.3333, 0.4923], ["Si", 0.5, 0.6667, 0.4923], ["Si", 0.5, 0.1667, 0.4923], ["Si", 0.6667, 0.5, 0.4923], ["Si", 0.8333, 0.8333, 0.4923], ["Si", 0.6667, 1.0, 0.4923], ["Si", 0.8333, 0.3333, 0.4923], ["Si", 0.0, 0.6667, 0.4923], ["Si", 0.0, 0.1667, 0.4923], ["C", 0.1667, 0.6667, 0.4784], ["C", 0.3333, 0.0, 0.4784], ["C", 0.1667, 0.1667, 0.4784], ["C", 0.3333, 0.5, 0.4784], ["C", 0.5, 0.8333, 0.4784], ["C", 0.5, 0.3333, 0.4784], ["C", 0.6667, 0.6667, 0.4784], ["C", 0.8333, 0.0, 0.4784], ["C", 0.6667, 0.1667, 0.4784], ["C", 0.8333, 0.5, 0.4784], ["C", 0.0, 0.8333, 0.4784], ["C", 0.0, 0.3333, 0.4784], ["Si", 0.1667, 0.6667, 0.4369], ["Si", 0.3333, 0.0, 0.4369], ["Si", 0.1667, 0.1667, 0.4369], ["Si", 0.3333, 0.5, 0.4369], ["Si", 0.5, 0.8333, 0.4369], ["Si", 0.5, 0.3333, 0.4369], ["Si", 0.6667, 0.6667, 0.4369], ["Si", 0.8333, 0.0, 0.4369], ["Si", 0.6667, 0.1667, 0.4369], ["Si", 0.8333, 0.5, 0.4369], ["Si", 0.0, 0.8333, 0.4369], ["Si", 0.0, 0.3333, 0.4369], ["C", 1.0, 0.5, 0.4232], ["C", 0.1667, 0.8333, 0.4232], ["C", 0.0, 0.0, 0.4232], ["C", 0.1667, 0.3333, 0.4232], ["C", 0.3333, 0.6667, 0.4232], ["C", 0.3333, 0.1667, 0.4232], ["C", 0.5, 0.5, 0.4232], ["C", 0.6667, 0.8333, 0.4232], ["C", 0.5, 1.0, 0.4232], ["C", 0.6667, 0.3333, 0.4232], ["C", 0.8333, 0.6667, 0.4232], ["C", 0.8333, 0.1667, 0.4232], ["Si", 1.0, 0.5, 0.3815], ["Si", 0.1667, 0.8333, 0.3815], ["Si", 0.0, 0.0, 0.3815], ["Si", 0.1667, 0.3333, 0.3815], ["Si", 0.3333, 0.6667, 0.3815], ["Si", 0.3333, 0.1667, 0.3815], ["Si", 0.5, 0.5, 0.3815], ["Si", 0.6667, 0.8333, 0.3815], ["Si", 0.5, 1.0, 0.3815], ["Si", 0.6667, 0.3333, 0.3815], ["Si", 0.8333, 0.6667, 0.3815], ["Si", 0.8333, 0.1667, 0.3815], ["C", 0.1667, 0.6667, 0.3676], ["C", 0.3333, 0.0, 0.3676], ["C", 0.1667, 0.1667, 0.3676], ["C", 0.3333, 0.5, 0.3676], ["C", 0.5, 0.8333, 0.3676], ["C", 0.5, 0.3333, 0.3676], ["C", 0.6667, 0.6667, 0.3676], ["C", 0.8333, 0.0, 0.3676], ["C", 0.6667, 0.1667, 0.3676], ["C", 0.8333, 0.5, 0.3676], ["C", 0.0, 0.8333, 0.3676], ["C", 0.0, 0.3333, 0.3676], ["H", 0.1667, 0.6667, 0.3441], ["H", 0.3333, 0.0, 0.3441], ["H", 0.1667, 0.1667, 0.3441], ["H", 0.3333, 0.5, 0.3441], ["H", 0.5, 0.8333, 0.3441], ["H", 0.5, 0.3333, 0.3441], ["H", 0.6667, 0.6667, 0.3441], ["H", 0.8333, 0.0, 0.3441], ["H", 0.6667, 0.1667, 0.3441], ["H", 0.8333, 0.5, 0.3441], ["H", 0.0, 0.8333, 0.3441], ["H", 0.0, 0.3333, 0.3441], ["Si", 0.0024, 0.5082, 0.0013], ["Si", 0.17, 0.8368, 0.0012], ["Si", 0.0065, 0.0073, 0.9964], ["Si", 0.1616, 0.3353, 0.9993], ["Si", 0.3367, 0.6666, 0.001], ["Si", 0.3323, 0.1711, 0.9993], ["Si", 0.5027, 0.5016, 0.0008], ["Si", 0.6709, 0.8328, 0.001], ["Si", 0.5014, 0.0013, 0.998], ["Si", 0.6719, 0.3348, 0.999], ["Si", 0.8348, 0.6692, 0.0024], ["Si", 0.8283, 0.1596, 0.9995], ["C", 0.1709, 0.6695, 0.0144], ["C", 0.3357, 0.0037, 0.0129], ["C", 0.1673, 0.1711, 0.0135], ["C", 0.3338, 0.4992, 0.0135], ["C", 0.5033, 0.8352, 0.0129], ["C", 0.5034, 0.335, 0.013], ["C", 0.6673, 0.6674, 0.0154], ["C", 0.8365, 0.9991, 0.0133], ["C", 0.6661, 0.1659, 0.0135], ["C", 0.8351, 0.5027, 0.0143], ["C", 0.0029, 0.8376, 0.0131], ["C", 0.9948, 0.335, 0.0129], ["Si", 0.1672, 0.6669, 0.0558], ["Si", 0.3341, 0.0011, 0.0549], ["Si", 0.1665, 0.1672, 0.0548], ["Si", 0.3333, 0.4991, 0.0552], ["Si", 0.501, 0.8343, 0.0551], ["Si", 0.5004, 0.3333, 0.0549], ["Si", 0.6665, 0.6668, 0.0562], ["Si", 0.8343, 0.9997, 0.055], ["Si", 0.6661, 0.1662, 0.0549], ["Si", 0.8333, 0.4997, 0.0557], ["Si", 0.0007, 0.8351, 0.055], ["Si", 0.9983, 0.3333, 0.055], ["C", 0.1667, 0.5, 0.0692], ["C", 0.3333, 0.8333, 0.0692], ["C", 0.1667, 1.0, 0.0692], ["C", 0.3333, 0.3333, 0.0692], ["C", 0.5, 0.6667, 0.0692], ["C", 0.5, 0.1667, 0.0692], ["C", 0.6667, 0.5, 0.0692], ["C", 0.8333, 0.8333, 0.0692], ["C", 0.6667, 1.0, 0.0692], ["C", 0.8333, 0.3333, 0.0692], ["C", 0.0, 0.6667, 0.0692], ["C", 0.0, 0.1667, 0.0692], ["Si", 0.1667, 0.5, 0.1108], ["Si", 0.3333, 0.8333, 0.1108], ["Si", 0.1667, 1.0, 0.1108], ["Si", 0.3333, 0.3333, 0.1108], ["Si", 0.5, 0.6667, 0.1108], ["Si", 0.5, 0.1667, 0.1108], ["Si", 0.6667, 0.5, 0.1108], ["Si", 0.8333, 0.8333, 0.1108], ["Si", 0.6667, 1.0, 0.1108], ["Si", 0.8333, 0.3333, 0.1108], ["Si", 0.0, 0.6667, 0.1108], ["Si", 0.0, 0.1667, 0.1108], ["C", 0.1667, 0.6667, 0.1247], ["C", 0.3333, 0.0, 0.1247], ["C", 0.1667, 0.1667, 0.1247], ["C", 0.3333, 0.5, 0.1247], ["C", 0.5, 0.8333, 0.1247], ["C", 0.5, 0.3333, 0.1247], ["C", 0.6667, 0.6667, 0.1247], ["C", 0.8333, 0.0, 0.1247], ["C", 0.6667, 0.1667, 0.1247], ["C", 0.8333, 0.5, 0.1247], ["C", 0.0, 0.8333, 0.1247], ["C", 0.0, 0.3333, 0.1247], ["Si", 0.1667, 0.6667, 0.1663], ["Si", 0.3333, 0.0, 0.1663], ["Si", 0.1667, 0.1667, 0.1663], ["Si", 0.3333, 0.5, 0.1663], ["Si", 0.5, 0.8333, 0.1663], ["Si", 0.5, 0.3333, 0.1663], ["Si", 0.6667, 0.6667, 0.1663], ["Si", 0.8333, 0.0, 0.1663], ["Si", 0.6667, 0.1667, 0.1663], ["Si", 0.8333, 0.5, 0.1663], ["Si", 0.0, 0.8333, 0.1663], ["Si", 0.0, 0.3333, 0.1663], ["C", 1.0, 0.5, 0.18], ["C", 0.1667, 0.8333, 0.18], ["C", 0.0, 0.0, 0.18], ["C", 0.1667, 0.3333, 0.18], ["C", 0.3333, 0.6667, 0.18], ["C", 0.3333, 0.1667, 0.18], ["C", 0.5, 0.5, 0.18], ["C", 0.6667, 0.8333, 0.18], ["C", 0.5, 1.0, 0.18], ["C", 0.6667, 0.3333, 0.18], ["C", 0.8333, 0.6667, 0.18], ["C", 0.8333, 0.1667, 0.18], ["Si", 1.0, 0.5, 0.2217], ["Si", 0.1667, 0.8333, 0.2217], ["Si", 0.0, 0.0, 0.2217], ["Si", 0.1667, 0.3333, 0.2217], ["Si", 0.3333, 0.6667, 0.2217], ["Si", 0.3333, 0.1667, 0.2217], ["Si", 0.5, 0.5, 0.2217], ["Si", 0.6667, 0.8333, 0.2217], ["Si", 0.5, 1.0, 0.2217], ["Si", 0.6667, 0.3333, 0.2217], ["Si", 0.8333, 0.6667, 0.2217], ["Si", 0.8333, 0.1667, 0.2217], ["C", 0.1667, 0.6667, 0.2355], ["C", 0.3333, 0.0, 0.2355], ["C", 0.1667, 0.1667, 0.2355], ["C", 0.3333, 0.5, 0.2355], ["C", 0.5, 0.8333, 0.2355], ["C", 0.5, 0.3333, 0.2355], ["C", 0.6667, 0.6667, 0.2355], ["C", 0.8333, 0.0, 0.2355], ["C", 0.6667, 0.1667, 0.2355], ["C", 0.8333, 0.5, 0.2355], ["C", 0.0, 0.8333, 0.2355], ["C", 0.0, 0.3333, 0.2355], ["H", 0.1667, 0.6667, 0.2591], ["H", 0.3333, 0.0, 0.2591], ["H", 0.1667, 0.1667, 0.2591], ["H", 0.3333, 0.5, 0.2591], ["H", 0.5, 0.8333, 0.2591], ["H", 0.5, 0.3333, 0.2591], ["H", 0.6667, 0.6667, 0.2591], ["H", 0.8333, 0.0, 0.2591], ["H", 0.6667, 0.1667, 0.2591], ["H", 0.8333, 0.5, 0.2591], ["H", 0.0, 0.8333, 0.2591], ["H", 0.0, 0.3333, 0.2591], ["Y", 0.1581, 0.9081, 0.7385], ["O", 0.9144, 0.0945, 0.7419], ["Y", 0.8277, 0.5638, 0.7343], ["O", 0.3329, 0.1804, 0.9634], ["O", 0.3967, 0.0402, 0.8937], ["O", 0.5896, 0.3859, 0.7549], ["Y", 0.8265, 0.6074, 0.8851], ["O", 0.4801, 0.7482, 0.9136], ["O", 0.1852, 0.324, 0.6403], ["O", 0.0219, 0.3547, 0.691], ["Y", 0.1571, 0.6151, 0.6725], ["Y", 0.9357, 0.0534, 0.7879], ["O", 0.5596, 0.5845, 0.7984], ["O", 0.0227, 0.0265, 0.9612], ["Si", 0.6787, 0.662, 0.9515], ["Si", 0.3346, 0.3291, 0.653], ["O", 0.1511, 0.8056, 0.6414], ["O", 0.9985, 0.7244, 0.9194], ["O", 0.5041, 0.0138, 0.6391], ["Y", 0.9835, 0.8154, 0.6686], ["O", 0.366, 0.2768, 0.8123], ["Y", 0.1678, 0.8704, 0.8861], ["O", 0.8146, 0.1361, 0.9638], ["Y", 0.3178, 0.4706, 0.8093], ["O", 0.0082, 0.5385, 0.9634], ["O", 0.6755, 0.0879, 0.6964], ["Si", 0.2272, 0.1109, 0.808], ["O", 0.9514, 0.8213, 0.867], ["O", 0.8493, 0.3759, 0.7418], ["O", 0.4279, 0.727, 0.7979], ["Y", 0.1815, 0.2193, 0.9311], ["O", 0.854, 0.4538, 0.8065], ["O", 0.2777, 0.4873, 0.9156], ["O", 0.2612, 0.9922, 0.8223], ["O", 0.9612, 0.3273, 0.843], ["O", 0.9202, 0.7978, 0.7534], ["O", 0.0487, 0.7056, 0.7037], ["Y", 0.6593, 0.9669, 0.9278], ["O", 0.0882, 0.1076, 0.8248], ["O", 0.6768, 0.8106, 0.9635], ["Y", 0.7968, 0.2939, 0.6682], ["O", 0.6881, 0.6538, 0.9164], ["O", 0.3349, 0.6749, 0.6403], ["O", 0.8194, 0.6559, 0.6386], ["O", 0.3322, 0.1883, 0.6389], ["O", 0.6603, 0.8285, 0.641], ["Y", 0.0037, 0.1508, 0.6712], ["O", 0.8182, 0.665, 0.9663], ["O", 0.3561, 0.7314, 0.701], ["O", 0.1797, 0.0934, 0.7728], ["O", 0.3644, 0.349, 0.6876], ["Y", 0.4, 0.2033, 0.8665], ["O", 0.9837, 0.4836, 0.6398], ["Y", 0.3707, 0.3009, 0.7404], ["Y", 0.634, 0.4166, 0.8141], ["O", 0.6224, 0.5025, 0.8579], ["O", 0.1408, 0.3415, 0.9643], ["O", 0.4322, 0.3263, 0.9063], ["Si", 0.589, 0.7446, 0.7892], ["O", 0.7523, 0.0032, 0.8818], ["Y", 0.9009, 0.3247, 0.9358], ["Si", 0.0844, 0.69, 0.9436], ["O", 0.7657, 0.6841, 0.6989], ["Y", 0.62, 0.2076, 0.7306], ["Y", 0.4806, 0.541, 0.8892], ["Y", 0.015, 0.3256, 0.7407], ["O", 0.0048, 0.9989, 0.6387], ["O", 0.6954, 0.3857, 0.6981], ["O", 0.5041, 0.001, 0.9619], ["O", 0.8485, 0.1601, 0.6394], ["Y", 0.6454, 0.5101, 0.6685], ["O", 0.1711, 0.8258, 0.965], ["O", 0.2328, 0.7888, 0.7639], ["O", 0.1999, 0.6765, 0.9207], ["O", 0.3116, 0.4855, 0.8547], ["O", 0.5278, 0.5262, 0.9643], ["O", 0.3782, 0.1079, 0.7295], ["O", 0.7298, 0.8838, 0.8018], ["Y", 0.5002, 0.1827, 0.9346], ["O", 0.4694, 0.4752, 0.6374], ["O", 0.8946, 0.4408, 0.8925], ["O", 0.2625, 0.4413, 0.7532], ["Si", 0.968, 0.3968, 0.8105], ["O", 0.1359, 0.5283, 0.8045], ["Y", 0.3492, 0.6829, 0.7466], ["Y", 0.9636, 0.0316, 0.8697], ["Y", 0.7527, 0.2084, 0.8697], ["O", 0.0132, 0.9862, 0.699], ["O", 0.5971, 0.2354, 0.8426], ["Y", 0.247, 0.7711, 0.8138], ["O", 0.1688, 0.7015, 0.8574], ["O", 0.0109, 0.251, 0.903], ["O", 0.9518, 0.2664, 0.7886], ["O", 0.5879, 0.7622, 0.7526], ["O", 0.6656, 0.3475, 0.6385], ["O", 0.3392, 0.6631, 0.9652], ["O", 0.689, 0.1786, 0.915], ["Si", 0.3314, 0.644, 0.9305], ["Y", 0.1191, 0.4804, 0.8773], ["O", 0.1674, 0.0866, 0.8891], ["Y", 0.5272, 0.8807, 0.6689], ["Y", 0.8049, 0.8688, 0.7269], ["O", 0.6874, 0.3355, 0.9633]]}, "definitions": "The barrier for holes is the channel's valence edge less the insulator's, and that for electrons is the insulator's conduction edge less the channel's. By our own rule, the glass's valence edge passes over one filled level for every 20 anions, which in oxides usually puts it 0.2 to 0.7 eV under the highest, and with nitrogen can put it further. Its conduction edge passes over up to as many empty levels that are spread over fewer than ten atoms.", "run_times": ["r²SCAN and HSE06 on the channel's crystal (8 atoms): 8 s on 16 vCPUs (Intel Xeon).", "melt, quench and vibrations of the glass with PET-MAD, 6 runs (104 atoms): 2,905 to 3,006 s each on 4 vCPUs (AMD EPYC).", "r²SCAN relaxation of the glass in the DFT code, 6 runs (104 atoms): 149 to 583 s each on 16 vCPUs (AMD EPYC, Intel Xeon).", "levels of the glass in the DFT code, once with HSE06 and twice with dielectric-dependent PBE0, 6 runs (104 atoms): 224 to 432 s each on 16 vCPUs (AMD EPYC, Intel Xeon).", "melt and quench of the insulator on the channel with PET-MAD, 10 runs (271 atoms): 618 to 1,566 s each on 16 vCPUs (AMD EPYC, Intel Xeon).", "r²SCAN relaxation of the stack in the DFT code, 10 runs (367 atoms): 210 to 615 s each on 16 vCPUs (AMD EPYC, Intel Xeon)."]}